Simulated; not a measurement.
{"material": "amorphous SiO₂/largely crystalline HfO₂ with an oxide layer of 50% La and 50% Th", "family": "dipole layers between amorphous silica and largely crystalline hafnia", "design": {"dopant": "Th", "codopant": "La", "share": 50}, "added_cations_1e14_per_cm2": {"La": 3.63, "Th": 3.63}, "method": "Learned potentials made this structure. NEP89 quenched the two films, and PET-MAD relaxed them, and then, with every mass set to 25 u, melted the middle of the stack at 5000 K, held it at 3200 K for 4.5 ps, cooled it to 1400 K in 9 ps and then to 100 K, and relaxed it. r²SCAN at 500 eV (PAW, Γ point, dipole correction) then relaxed it for up to 12 steps, towards 0.12 eV/Å. Atoms tagged 0 stayed where the potentials put them, and those tagged 2 moved as one body. The undoped stacks' and crystalline oxides' values were calculated beforehand in the DFT code, with the same PAW files. A threshold shift is the vacuum step of a blank, which is the same stack with a layer of HfO₂, less this stack's.", "check_against_measurements": "This method missed its check: for six elements, differences between mean shifts were 0.32 V off, where 0.25 was allowed and predicting no change gives 0.44. That supports a large change's direction, and not its size. The other quantities are unchecked. No measured shift was compared for Th.", "limits": "There is no silicon channel, gate metal or fixed charge, and the layer was put at the interface by hand. The potentials have no explicit long-range electrostatics. PET-MAD's energies favour large dipoles more than r²SCAN's do, so it probably exaggerates differences between layers. The slab's free faces can set its gap. The melt's height is fixed by an assumed volume for each oxide, which the added thickness mostly repeats.", "note": "This is one small glass. Its step scatters from glass to glass by 0.6 to 1.2 V, depending on the layer, so only the mean of many is a prediction. A state's shares are as the DFT code divides it among the atoms, and another division would give other shares.", "zero_of_the_shifts": "The blank only adds HfO₂ to HfO₂, which should shift nothing, yet its vacuum step lies 0.26 ± 0.05 V from that of the stack with no layer, for an unknown cause. So the zero of these shifts is unsure by about that much, and those from the blank were mostly more negative than the measured ones.", "threshold_shift_of_all_cells_V": {"mean": -0.472, "standard_error": 0.069, "cells": 128, "mean_from_the_stack_with_no_layer": -0.207}, "r2SCAN": {"vacuum_step_hafnia_less_silica_eV": -1.668, "slab_gap_eV": 4.089, "highest_filled_state_shares": {"O": 0.94, "Si": 0.0, "Hf": 0.04, "La": 0.01, "Th": 0.01}, "lowest_empty_state_shares": {"O": 0.5, "Si": 0.0, "Hf": 0.49, "La": 0.01, "Th": 0.01}, "threshold_shift_V": 0.641, "largest_force_left_eV_per_angstrom": 0.079, "dopants": {"La": {"effective_coordination_number": 5.26, "oxygen_bond_angstrom": 2.411, "share_of_its_oxygens_on_Si": 0.37, "share_of_its_oxygens_on_Hf": 0.63}, "Th": {"effective_coordination_number": 6.08, "oxygen_bond_angstrom": 2.348, "share_of_its_oxygens_on_Si": 0.48, "share_of_its_oxygens_on_Hf": 0.67}}, "Si_O_Si_bridges": 40, "oxygens_on_one_Si": 16, "O_O_bonds": 0}, "structure_from_the_learned_potentials": {"cell_angstrom": [10.5, 10.5, 30.0], "elements": "O Si O Si O O O O O O Si O Si O O O O Si O Si O O O Si O O Si O O O O Si Si Si O O Si O Si O O O O O O O Si Si Si O Si O Si Si O Si O O O O Si O Si Si O O O O O O Si O O Hf O O O O O O O Hf O O Hf O O Hf Hf Hf Hf O O O O O Hf O O O O O Hf O Hf Hf Hf O Hf O Hf Hf O O O Hf O Hf Hf O O O O Hf O O O O O O Hf O O Hf O O Hf O O Hf Hf O O O La La O O O O O O La O O Th Th O Th O O Th O La O O", "tags": "1000110001011011010110111001100111110001110011100010011110000100000001001121121222111222111222112121122121211221121121122122122221122211211222111111111111111111111111", "positions_angstrom": [[1.518, 3.834, 9.753], [8.499, 0.38, 6.608], [6.005, 5.307, 8.2], [9.253, 5.872, 7.143], [6.474, 2.076, 12.384], [6.835, 3.461, 10.134], [2.183, 1.842, 8.389], [8.112, 10.235, 8.051], [0.698, 2.908, 6.468], [7.593, 8.706, 17.117], [9.8, 2.844, 7.316], [7.392, 6.539, 10.594], [1.031, 2.293, 9.439], [5.594, 0.103, 7.582], [2.834, 3.883, 12.021], [8.711, 1.829, 10.969], [1.512, 9.627, 8.057], [6.364, 9.225, 18.005], [10.091, 1.973, 8.652], [8.046, 7.66, 9.574], [4.25, 4.18, 9.79], [7.318, 10.379, 5.596], [6.467, 0.849, 10.004], [2.82, 4.47, 10.514], [4.988, 8.591, 17.422], [7.854, 5.862, 6.311], [1.434, 7.113, 6.294], [9.568, 8.16, 13.288], [2.881, 8.471, 10.004], [1.994, 0.681, 6.028], [9.397, 4.352, 7.682], [9.952, 8.766, 11.832], [10.043, 1.422, 11.808], [2.446, 4.156, 13.583], [4.832, 3.157, 16.49], [9.984, 10.337, 12.113], [5.011, 2.874, 6.393], [5.503, 6.865, 6.093], [4.252, 7.87, 6.101], [6.804, 8.715, 9.257], [1.176, 5.071, 13.92], [0.87, 1.55, 10.847], [9.069, 6.907, 8.407], [4.816, 9.271, 5.385], [9.129, 8.44, 10.511], [2.495, 6.052, 10.689], [6.873, 6.388, 12.13], [2.5, 8.381, 8.449], [2.096, 2.129, 6.784], [8.59, 2.023, 6.586], [2.404, 7.556, 11.24], [5.71, 4.23, 5.812], [5.738, 3.947, 9.076], [2.447, 1.221, 14.972], [8.041, 5.928, 13.184], [7.117, 2.042, 10.931], [2.465, 2.62, 14.143], [1.685, 7.072, 7.913], [0.053, 6.23, 6.175], [9.991, 10.393, 6.302], [1.025, 9.971, 6.527], [5.559, 5.458, 12.372], [6.66, 10.376, 8.764], [6.28, 5.552, 6.599], [3.852, 8.416, 7.568], [5.303, 1.534, 5.511], [3.381, 3.003, 6.359], [5.571, 2.79, 7.938], [1.128, 8.597, 5.699], [10.12, 2.353, 13.093], [5.718, 0.02, 5.959], [2.946, 6.941, 5.608], [2.159, 4.835, 20.459], [6.769, 7.058, 20.552], [6.489, 9.196, 22.795], [3.17, 7.338, 15.325], [8.78, 7.41, 19.769], [6.486, 3.949, 22.797], [3.0, 3.008, 18.728], [8.239, 3.623, 24.607], [8.239, 8.874, 24.608], [4.737, 5.063, 23.09], [4.698, 4.552, 21.01], [9.859, 8.529, 15.866], [9.851, 8.978, 20.466], [9.988, 9.197, 22.792], [1.245, 1.181, 24.555], [8.237, 10.312, 23.082], [3.694, 6.035, 19.88], [3.018, 2.984, 20.7], [9.856, 2.533, 20.226], [9.991, 1.222, 22.601], [4.739, 1.181, 24.554], [2.985, 3.95, 22.797], [1.221, 9.652, 20.986], [10.177, 9.218, 18.557], [4.739, 10.311, 23.083], [7.803, 5.209, 20.99], [1.236, 3.621, 24.615], [3.816, 4.807, 14.236], [2.454, 7.616, 19.369], [6.488, 6.473, 22.605], [2.987, 7.727, 24.187], [6.598, 8.917, 19.594], [2.987, 2.474, 24.182], [3.088, 7.923, 17.369], [9.988, 2.476, 24.183], [8.618, 0.976, 16.058], [8.384, 2.712, 16.954], [1.234, 8.874, 24.609], [1.238, 5.062, 23.09], [9.464, 7.411, 17.617], [1.243, 2.197, 20.732], [2.99, 1.227, 22.595], [8.386, 10.214, 20.948], [3.148, 9.163, 20.446], [4.734, 3.621, 24.611], [6.546, 3.855, 20.171], [4.567, 6.66, 13.742], [9.991, 3.946, 22.796], [8.231, 1.184, 24.552], [7.79, 2.291, 20.555], [1.244, 6.434, 24.559], [1.237, 10.313, 23.082], [5.936, 5.857, 19.245], [2.992, 6.477, 22.602], [2.986, 9.201, 22.8], [9.988, 6.473, 22.605], [8.24, 6.433, 24.56], [5.158, 2.187, 20.027], [6.485, 0.608, 20.338], [6.486, 1.224, 22.596], [4.739, 8.871, 24.608], [6.489, 7.725, 24.187], [7.083, 3.617, 18.266], [7.345, 3.527, 15.392], [9.988, 7.729, 24.184], [3.195, 10.097, 18.731], [8.375, 6.267, 16.348], [6.486, 2.476, 24.18], [8.24, 5.063, 23.087], [4.738, 6.43, 24.564], [4.668, 7.591, 20.759], [4.757, 10.317, 21.036], [5.856, 5.178, 16.908], [1.238, 4.388, 17.766], [6.263, 0.384, 18.221], [1.784, 9.136, 16.542], [10.01, 3.584, 16.322], [10.067, 4.155, 19.28], [3.597, 5.906, 17.86], [5.85, 6.756, 15.234], [9.416, 4.202, 14.121], [1.499, 0.036, 14.383], [0.946, 8.102, 11.711], [7.802, 7.816, 14.785], [10.5, 0.186, 16.822], [4.019, 0.863, 15.198], [1.316, 8.249, 14.493], [6.289, 7.774, 12.861], [3.18, 7.73, 12.654], [4.119, 1.429, 17.609], [1.898, 1.588, 16.491], [5.366, 2.775, 14.193], [9.658, 1.598, 18.483], [0.714, 6.61, 17.344]]}, "structure_after_r2SCAN": {"cell_angstrom": [10.5, 10.5, 30.0], "elements": "O Si O Si O O O O O O Si O Si O O O O Si O Si O O O Si O O Si O O O O Si Si Si O O Si O Si O O O O O O O Si Si Si O Si O Si Si O Si O O O O Si O Si Si O O O O O O Si O O Hf O O O O O O O Hf O O Hf O O Hf Hf Hf Hf O O O O O Hf O O O O O Hf O Hf Hf Hf O Hf O Hf Hf O O O Hf O Hf Hf O O O O Hf O O O O O O Hf O O Hf O O Hf O O Hf Hf O O O La La O O O O O O La O O Th Th O Th O O Th O La O O", "tags": "1000110001011011010110111001100111110001110011100010011110000100000001001121121222111222111222112121122121211221121121122122122221122211211222111111111111111111111111", "positions_angstrom": [[1.49, 3.818, 9.74], [8.499, 0.38, 6.608], [6.005, 5.307, 8.2], [9.253, 5.872, 7.143], [6.57, 2.004, 12.345], [6.866, 3.458, 10.107], [2.183, 1.842, 8.389], [8.112, 10.235, 8.051], [0.698, 2.908, 6.468], [7.601, 8.137, 17.088], [9.8, 2.844, 7.316], [7.418, 6.495, 10.544], [1.027, 2.273, 9.436], [5.594, 0.103, 7.582], [2.852, 3.769, 11.958], [8.775, 1.814, 10.933], [1.512, 9.627, 8.057], [6.404, 8.688, 18.01], [10.091, 1.973, 8.652], [8.066, 7.649, 9.573], [4.245, 4.155, 9.759], [7.318, 10.379, 5.596], [6.486, 0.86, 9.988], [2.817, 4.417, 10.482], [4.933, 8.167, 17.541], [7.854, 5.862, 6.311], [1.434, 7.113, 6.294], [9.652, 8.052, 13.27], [2.916, 8.445, 10.001], [1.994, 0.681, 6.028], [9.397, 4.352, 7.682], [10.016, 8.699, 11.828], [10.082, 1.356, 11.789], [2.547, 3.92, 13.546], [5.019, 2.667, 16.483], [9.999, 10.269, 12.078], [5.011, 2.874, 6.393], [5.503, 6.865, 6.093], [4.252, 7.87, 6.101], [6.83, 8.721, 9.283], [1.309, 4.86, 13.937], [0.904, 1.492, 10.824], [9.069, 6.907, 8.407], [4.816, 9.271, 5.385], [9.183, 8.368, 10.518], [2.495, 5.998, 10.65], [6.95, 6.239, 12.076], [2.5, 8.381, 8.449], [2.096, 2.129, 6.784], [8.59, 2.023, 6.586], [2.486, 7.489, 11.224], [5.71, 4.23, 5.812], [5.738, 3.947, 9.076], [2.53, 0.94, 14.864], [8.143, 5.749, 13.088], [7.185, 2.04, 10.885], [2.576, 2.346, 14.034], [1.685, 7.072, 7.913], [0.053, 6.23, 6.175], [9.991, 10.393, 6.302], [1.025, 9.971, 6.527], [5.635, 5.307, 12.252], [6.66, 10.376, 8.764], [6.28, 5.552, 6.599], [3.852, 8.416, 7.568], [5.303, 1.534, 5.511], [3.381, 3.003, 6.359], [5.571, 2.79, 7.938], [1.128, 8.597, 5.699], [10.186, 2.24, 13.098], [5.718, 0.02, 5.959], [2.946, 6.941, 5.608], [2.399, 4.331, 20.372], [6.927, 6.528, 20.525], [6.671, 8.615, 22.761], [3.233, 6.9, 15.209], [8.965, 6.863, 19.658], [6.669, 3.368, 22.762], [3.171, 2.48, 18.666], [8.422, 3.042, 24.573], [8.421, 8.293, 24.574], [4.919, 4.482, 23.056], [4.893, 4.033, 20.971], [10.039, 8.187, 15.88], [10.014, 8.396, 20.448], [10.17, 8.616, 22.758], [1.428, 0.6, 24.521], [8.42, 9.731, 23.048], [3.917, 5.548, 19.828], [3.241, 2.455, 20.626], [10.049, 2.085, 20.276], [10.173, 0.641, 22.566], [4.922, 0.6, 24.52], [3.167, 3.369, 22.763], [1.38, 9.08, 20.978], [10.335, 8.743, 18.552], [4.921, 9.73, 23.048], [7.979, 4.661, 20.964], [1.418, 3.04, 24.581], [3.973, 4.486, 14.166], [2.709, 7.176, 19.307], [6.67, 5.892, 22.571], [3.17, 7.146, 24.152], [6.76, 8.379, 19.567], [3.169, 1.893, 24.148], [3.068, 7.26, 17.242], [10.17, 1.895, 24.149], [8.821, 0.481, 16.095], [8.535, 2.255, 16.878], [1.416, 8.293, 24.575], [1.42, 4.48, 23.055], [9.676, 6.97, 17.532], [1.434, 1.753, 20.774], [3.172, 0.646, 22.56], [8.552, 9.63, 20.924], [3.307, 8.734, 20.393], [4.916, 3.04, 24.576], [6.733, 3.319, 20.125], [4.682, 6.387, 13.716], [10.173, 3.365, 22.762], [8.413, 0.603, 24.518], [7.976, 1.752, 20.521], [1.426, 5.852, 24.524], [1.419, 9.732, 23.047], [6.106, 5.343, 19.195], [3.175, 5.896, 22.568], [3.168, 8.62, 22.766], [10.17, 5.892, 22.571], [8.422, 5.852, 24.526], [5.347, 1.67, 20.007], [6.665, 0.082, 20.307], [6.668, 0.642, 22.562], [4.921, 8.289, 24.574], [6.671, 7.144, 24.153], [7.287, 3.135, 18.226], [7.495, 3.134, 15.371], [10.17, 7.148, 24.15], [3.174, 10.016, 18.95], [8.68, 5.89, 16.133], [6.668, 1.894, 24.146], [8.422, 4.482, 23.053], [4.92, 5.849, 24.53], [4.881, 7.05, 20.772], [4.973, 9.765, 21.016], [6.033, 4.708, 16.85], [1.4, 3.864, 17.838], [6.372, -0.15, 18.188], [2.034, 8.784, 16.488], [10.138, 3.211, 16.346], [10.282, 3.742, 19.413], [3.759, 5.339, 17.792], [5.976, 6.393, 15.208], [9.507, 4.062, 14.196], [1.555, -0.238, 14.313], [1.037, 8.054, 11.734], [7.909, 7.552, 14.763], [10.74, -0.212, 16.909], [4.092, 0.5, 15.033], [1.435, 7.985, 14.39], [6.386, 7.59, 12.899], [3.294, 7.559, 12.63], [4.243, 0.897, 17.529], [2.038, 1.287, 16.4], [5.405, 2.408, 14.161], [9.926, 1.24, 18.476], [1.005, 6.242, 17.323]]}, "run_times": ["melt and quench of 2 cells with the learned potential PET-MAD, 64 runs (166 atoms): 2,621 to 6,286 s each on 4 vCPUs (AMD EPYC, Intel Xeon).", "r²SCAN relaxation, 128 runs (166 atoms): 142 to 2,035 s each on 16 vCPUs (AMD EPYC, Intel Xeon).", "HSE06 single point, 4 runs (166 atoms): 445 to 639 s each on 16 vCPUs (AMD EPYC)."]}